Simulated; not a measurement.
{"formula": "Sc6Te2S", "space_group": "C2/m", "property": "relaxed structure and formation energy", "method": {"name": "r²SCAN", "program": "dft", "known_error": "On compounds other than oxides and halides in our tests, it missed measured formation enthalpies by 0.06 eV per atom and volumes by 1.6% on average. Its competing phases and elements may have used any of our builds. Put on one zero, their energies agreed within 0.13 meV per atom in nine of ten, but about one magnetic run in fifty ended in another state."}, "notes": ["A learned potential took the relaxation's first steps, and DFT finished it. No distortion of lower symmetry was looked for, except any that an order of spins or orbitals brings, so the crystal may be unstable against one.", "The values with spin–orbit coupling rest on a further run, with no atom moved. All the others leave it out.", "The hull is built from a list of measured and predicted phases of these elements, in the same method. Most of those were relaxed by a learned potential and then loosely by DFT, which in a few left the potential's cell as it was.", "In our tests the cohesive energies of 22 transition metals missed by 0.4 eV per atom on average, and a compound carries its elements' errors in proportion.", "The states at the Fermi level are averaged over about 0.1 eV.", "A label such as Sc1 counts that element's sites, in the structure's order.", "The formation energy is relative to hcp Sc (ferromagnetic in r²SCAN, unlike the real metal; the moments lower that metal by about 40 meV per Sc atom), trigonal Te and orthorhombic S₈.", "Our list of phases has no other structure of this formula, so none was compared."], "structure": {"cell": {"a": 11.464, "b": 3.805, "c": 9.116, "beta": 92.36}, "sites": [["Sc", "4i", 0.0506, 0, 0.2759], ["Sc", "4i", 0.3637, 0, 0.0516], ["Sc", "4i", 0.3646, 0, 0.4578], ["Te", "4i", 0.2486, 0, 0.7501], ["S", "2a", 0, 0, 0]], "relaxed_in": "r²SCAN", "before_relaxation": {"source": "a guess, made by putting other elements into another crystal's structure, and relaxing or resizing it with learned potentials", "space_group": "C2/m", "cell": {"a": 11.583, "b": 3.796, "c": 9.065, "beta": 91.15}, "sites": [["Sc", "4i", 0.0498, 0, 0.2759], ["Sc", "4i", 0.3617, 0, 0.0497], ["Sc", "4i", 0.3664, 0, 0.4564], ["Te", "4i", 0.2501, 0, 0.7494], ["S", "2a", 0, 0, 0]]}}, "values": {"formation_energy_eV_per_atom": -1.089, "energy_above_hull_meV_per_atom": 2, "cohesive_energy_eV_per_atom": 4.61, "band_gap_eV": 0.0, "states_at_fermi_level_per_eV_per_atom": 0.71, "unenhanced_sommerfeld_coefficient_mJ_per_K2_per_mol_of_atoms": 1.67, "density_g_per_cm3": 4.66, "volume_Å3_per_atom": 22.08, "magnetic_order": "none", "formation_energy_with_spin_orbit_eV_per_atom": -1.084, "band_gap_with_spin_orbit_eV": 0.0, "states_at_fermi_level_with_spin_orbit_per_eV_per_atom": 0.71, "dimensions_of_bonding": 3, "is_polar": false, "nearest_neighbours_Å": {"Sc–S": 2.52, "Sc–Te": 2.95}, "neighbours": {"Sc1": "1 S at 2.56 Å, 3 Te (2 at 3.00 and 1 at 3.43 Å) and 6 Sc (2 at 3.20, 2 at 3.35 and 2 at 3.47 Å)", "Sc2": "2 S at 2.52 Å (98° apart), 3 Te (2 at 2.96 and 1 at 3.00 Å) and 5 Sc (1 at 3.30, 2 at 3.33 and 2 at 3.47 Å)", "Sc3": "3 Te (2 at 2.95 and 1 at 3.03 Å) and 7 Sc at 3.17 to 3.36 Å", "Te": "9 Sc (8 at 2.95 to 3.03 and 1 at 3.43 Å)", "S": "6 Sc (4 at 2.52 and 2 at 2.56 Å) [SSc₆ octahedron, angles 82 to 98°]"}, "lowest_mixture_of_other_formulas": [{"formula": "Sc8Te3", "space_group": "C2/m", "share_of_atoms": 0.733, "formation_energy_eV_per_atom": -0.761, "structure_is_from": "the Materials Project"}, {"formula": "ScS", "space_group": "P6_3/mmc", "share_of_atoms": 0.178, "formation_energy_eV_per_atom": -2.123, "structure_is_by_analogy": true}, {"formula": "Sc2TeS", "space_group": "P6_3/mmc", "share_of_atoms": 0.089, "formation_energy_eV_per_atom": -1.759, "structure_is_by_analogy": true}], "energy_above_that_mixture_meV_per_atom": 2}, "notes_on_the_results": {"notes": ["Through its 3 Te and 1 S, Sc1 shares edges with 6 Sc, and corners with 17 Sc (Sc–Te/S–Sc 63 to 180°). Through its 3 Te and 2 S, Sc2 shares edges with 11 Sc, and corners with 12 Sc (Sc–S/Te–Sc 118 to 180°). Through its 3 Te, Sc3 shares edges with 4 Sc, and corners with 16 Sc (Sc–Te–Sc 63 to 139°).", "The relaxed crystal is itself among the listed phases, one built by analogy with a form of Sc₆As₂S.", "No lower state came from starting with parallel or opposed spins. The first, coarse run had moments, which died in the relaxation."]}, "run_times": {"relaxation_and_ground_state": ["The learned potential PET-MAD, first guess at the structure, which DFT may not use (9 atoms): 17 s on 4 vCPUs (AMD EPYC).", "r²SCAN single point, 3 runs (9 atoms): from 13 s (240 k-points, light settings) to 15 s (48 k-points, spin-polarised) on 4 vCPUs (AMD EPYC), summing to 42 s.", "r²SCAN single point, 9 runs: from 8 s (9 atoms, 240 k-points, spin-polarised, light settings) to 36 s (18 atoms, 120 k-points, spin-polarised, light settings) on 16 vCPUs (AMD EPYC), summing to 2.6 min.", "r²SCAN relaxation, 2 runs (9 atoms, 192 k-points, spin-polarised, 6 steps): 20 to 25 s each on 16 vCPUs (AMD EPYC).", "r²SCAN single point with band energies (9 atoms, 240 k-points, bands at 315 k-points): 17 s on 16 vCPUs (AMD EPYC).", "r²SCAN single point with density of states (9 atoms, 96 k-points, 768-point k-mesh for the density of states): 10 s on 16 vCPUs (AMD EPYC).", "r²SCAN+SOC single point with density of states (9 atoms, 96 k-points, 768-point k-mesh for the density of states): 31 s on 16 vCPUs (AMD EPYC).", "Together these used 73 vCPU-minutes."]}}